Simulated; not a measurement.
{"material": "amorphous SiO₂/largely crystalline HfO₂ with an oxide layer of 75% Tc and 25% Be", "family": "dipole layers between amorphous silica and largely crystalline hafnia", "design": {"dopant": "Be", "codopant": "Tc", "share": 75}, "added_cations_1e14_per_cm2": {"Be": 1.81, "Tc": 5.44}, "method": "Learned potentials made this structure. NEP89 quenched the two films, and PET-MAD relaxed them, and then, with every mass set to 25 u, melted the middle of the stack at 5000 K, held it at 3200 K for 4.5 ps, cooled it to 1400 K in 9 ps and then to 100 K, and relaxed it. r²SCAN at 500 eV (PAW, Γ point, dipole correction) then relaxed it for up to 12 steps, towards 0.12 eV/Å. Atoms tagged 0 stayed where the potentials put them, and those tagged 2 moved as one body. The undoped stacks' and crystalline oxides' values were calculated beforehand in the DFT code, with the same PAW files. A threshold shift is the vacuum step of a blank, which is the same stack with a layer of HfO₂, less this stack's. In trials with Tc alone, no chain of bonds joined the silica to the hafnia in 8 of 11 cells. The shift of such a cell is that of two separate faces with the oxide between them, and not of a bonded gate stack.", "check_against_measurements": "This method missed its check: for six elements, differences between mean shifts were 0.32 V off, where 0.25 was allowed and predicting no change gives 0.44. That supports a large change's direction, and not its size. The other quantities are unchecked. No measured shift was compared for Be. No measured shift was compared for Tc.", "limits": "There is no silicon channel, gate metal or fixed charge, and the layer was put at the interface by hand. The potentials have no explicit long-range electrostatics. PET-MAD's energies favour large dipoles more than r²SCAN's do, so it probably exaggerates differences between layers. The slab's free faces can set its gap. The melt's height is fixed by an assumed volume for each oxide, which the added thickness mostly repeats.", "note": "This is one small glass. Its step scatters from glass to glass by 0.6 to 1.2 V, depending on the layer, so only the mean of many is a prediction. A state's shares are as the DFT code divides it among the atoms, and another division would give other shares.", "zero_of_the_shifts": "The blank only adds HfO₂ to HfO₂, which should shift nothing, yet its vacuum step lies 0.26 ± 0.05 V from that of the stack with no layer, for an unknown cause. So the zero of these shifts is unsure by about that much, and those from the blank were mostly more negative than the measured ones.", "left_out_of_the_mean_because": "the gap was under 0.2 eV", "r2SCAN": {"vacuum_step_hafnia_less_silica_eV": -3.12, "slab_gap_eV": 0.127, "highest_filled_state_shares": {"Si": 0.0, "O": 0.41, "Hf": 0.05, "Tc": 0.54, "Be": 0.0}, "lowest_empty_state_shares": {"Si": 0.0, "O": 0.45, "Hf": 0.04, "Tc": 0.51, "Be": 0.0}, "threshold_shift_V": 0.978, "largest_force_left_eV_per_angstrom": 0.149, "dopants": {"Be": {"effective_coordination_number": 3.31, "oxygen_bond_angstrom": 1.588, "share_of_its_oxygens_on_Si": 0.14, "share_of_its_oxygens_on_Hf": 0.71}, "Tc": {"effective_coordination_number": 3.74, "oxygen_bond_angstrom": 1.727, "share_of_its_oxygens_on_Si": 0.04, "share_of_its_oxygens_on_Hf": 0.5}}, "Si_O_Si_bridges": 47, "oxygens_on_one_Si": 3, "O_O_bonds": 1}, "structure_from_the_learned_potentials": {"cell_angstrom": [10.5, 10.5, 31.0], "elements": "Si Si O O O Si O Si Si O O Si O O Si O O O O O O Si O O Si Si Si Si O O O Si O O O O Si O Si O O O O O Si O O O Si O O Si O Si O O Si O O O Si O Si O O O O O Si O Si O Hf O Hf O O O O O O O O O Hf Hf Hf Hf O O O O O O O Hf Hf Hf O O O O O Hf Hf O O O O Hf O Hf O O O Hf O Hf Hf O Hf O O Hf O O O O Hf Hf Hf O Hf O O O O O Hf O Hf O O O O Tc O Tc O O O Be O O Tc O O Tc O O O O Be O Tc O O O Tc O O O O O O", "tags": "1101001110111000010010110100001001100010000000110111110001011111001110111111111111212121212221121122212222212222121221221212122121211121211112221111111111111111111111111111111", "positions_angstrom": [[9.667, 5.39, 12.447], [5.785, 7.557, 9.432], [6.332, 1.3, 5.107], [1.946, 2.472, 13.966], [5.314, 8.679, 8.315], [4.929, 1.329, 5.961], [3.147, 1.39, 11.975], [8.473, 3.742, 10.41], [2.305, 8.37, 12.551], [9.841, 3.925, 6.835], [9.102, 4.17, 13.349], [9.045, 0.471, 12.278], [1.137, 3.018, 11.358], [1.359, 10.039, 5.354], [8.41, 9.022, 7.302], [3.289, 8.158, 5.534], [5.456, 6.79, 6.331], [9.197, 5.12, 10.919], [3.045, 9.826, 7.547], [9.927, 9.384, 6.873], [4.552, 6.636, 9.921], [8.284, 3.799, 7.296], [1.658, 0.927, 9.824], [0.007, 0.707, 11.612], [10.483, 0.13, 5.999], [9.686, 8.249, 12.65], [7.74, 1.018, 5.882], [6.879, 6.454, 7.025], [4.402, 2.863, 6.041], [0.426, 1.409, 6.869], [2.952, 6.906, 12.33], [3.821, 6.833, 6.314], [3.861, 0.31, 5.271], [6.62, 3.441, 14.024], [8.407, 1.654, 13.18], [8.003, 7.577, 6.697], [0.567, 2.962, 7.261], [3.082, 6.84, 7.792], [0.398, 1.965, 10.298], [7.867, 2.301, 6.868], [8.279, 9.181, 8.894], [9.19, 0.723, 5.128], [6.716, 6.516, 8.644], [3.444, 5.372, 5.687], [4.472, 10.071, 8.32], [1.948, 3.514, 6.686], [7.298, 3.477, 11.514], [4.182, 0.11, 9.818], [2.856, 9.693, 5.917], [9.171, 6.787, 13.147], [9.301, 2.37, 10.457], [3.482, 5.815, 9.004], [6.592, 8.252, 10.64], [7.824, 3.164, 13.042], [8.104, 3.951, 8.888], [0.556, 2.949, 8.879], [3.469, 4.04, 6.637], [0.775, 8.249, 12.927], [7.447, 10.14, 6.664], [4.294, 2.226, 20.265], [2.321, 2.741, 12.342], [2.861, 9.131, 13.969], [2.276, 5.527, 11.767], [0.787, 5.495, 12.351], [3.98, 4.497, 8.142], [5.157, 0.792, 7.495], [2.378, 5.44, 10.146], [7.914, 10.492, 11.175], [2.844, 0.322, 10.702], [7.414, 4.981, 6.6], [8.01, 9.057, 10.459], [9.285, 8.258, 11.073], [7.875, 6.551, 21.784], [5.814, 9.258, 18.39], [7.734, 1.122, 21.78], [9.628, 5.407, 21.996], [9.645, 0.144, 21.724], [2.343, 1.788, 18.708], [5.918, 7.527, 22.083], [9.429, 2.646, 22.256], [4.581, 4.688, 21.023], [7.906, 2.44, 20.27], [2.48, 9.554, 25.884], [2.223, 5.41, 21.422], [2.478, 2.87, 24.358], [2.724, 3.614, 20.446], [5.977, 8.119, 24.364], [9.424, 9.155, 20.32], [4.228, 6.716, 23.878], [6.108, 2.565, 22.15], [9.479, 9.55, 25.889], [7.727, 9.238, 24.071], [2.477, 1.494, 25.831], [7.422, 4.917, 20.722], [2.355, 3.335, 16.531], [4.23, 0.205, 25.456], [3.08, 0.668, 14.772], [9.356, 3.935, 20.594], [2.478, 6.744, 25.834], [0.728, 9.237, 24.068], [0.731, 6.716, 23.877], [9.436, 7.951, 22.151], [0.728, 3.987, 24.066], [5.978, 2.871, 24.359], [7.729, 0.203, 25.457], [2.476, 4.302, 25.885], [7.726, 6.718, 23.878], [0.829, 6.517, 17.099], [4.227, 1.466, 23.875], [7.728, 5.454, 25.457], [0.73, 1.466, 23.873], [9.478, 2.87, 24.358], [0.922, 8.425, 20.537], [5.979, 4.299, 25.888], [0.175, 0.217, 19.162], [4.228, 5.454, 25.459], [7.729, 1.466, 23.874], [6.002, 9.026, 20.46], [0.729, 5.453, 25.456], [9.479, 6.741, 25.831], [0.681, 1.456, 21.817], [4.228, 3.988, 24.07], [2.566, 7.85, 22.233], [9.478, 8.12, 24.362], [7.662, 10.247, 20.217], [4.231, 9.24, 24.067], [9.478, 1.49, 25.827], [0.744, 3.031, 20.438], [2.479, 8.12, 24.361], [4.119, 0.887, 21.794], [0.729, 0.205, 25.454], [8.645, 6.061, 17.252], [4.059, 6.452, 21.805], [1.463, 0.519, 16.342], [5.978, 9.548, 25.893], [5.981, 10.471, 21.981], [9.479, 4.3, 25.886], [2.56, 2.574, 22.225], [6.049, 3.426, 20.271], [4.038, 10.357, 16.406], [0.715, 6.766, 21.696], [5.979, 1.488, 25.826], [7.729, 3.988, 24.068], [5.975, 6.739, 25.834], [4.03, 9.582, 20.741], [2.762, 3.947, 15.026], [9.128, 9.628, 13.29], [1.58, 0.38, 18.107], [4.0, 6.863, 17.083], [10.27, 5.911, 19.685], [9.237, 3.707, 18.498], [5.337, 3.268, 14.636], [7.772, 7.772, 20.222], [4.326, 2.128, 14.8], [9.967, 6.685, 18.059], [1.794, 5.286, 14.833], [8.669, 1.018, 17.813], [8.084, 2.585, 17.72], [2.144, 0.095, 21.738], [9.675, 8.399, 18.315], [2.922, 4.863, 18.756], [5.708, 5.1, 18.479], [2.403, 9.135, 21.135], [3.075, 4.209, 12.478], [5.645, 9.647, 16.665], [2.597, 9.356, 11.343], [5.892, 8.286, 15.735], [4.39, 4.571, 15.125], [4.256, 6.014, 18.493], [6.762, 0.289, 16.174], [8.157, 3.013, 16.116], [2.506, 9.523, 18.446], [6.383, 2.697, 18.261], [4.141, 9.86, 13.698], [4.434, 7.196, 19.885]]}, "structure_after_r2SCAN": {"cell_angstrom": [10.5, 10.5, 31.0], "elements": "Si Si O O O Si O Si Si O O Si O O Si O O O O O O Si O O Si Si Si Si O O O Si O O O O Si O Si O O O O O Si O O O Si O O Si O Si O O Si O O O Si O Si O O O O O Si O Si O Hf O Hf O O O O O O O O O Hf Hf Hf Hf O O O O O O O Hf Hf Hf O O O O O Hf Hf O O O O Hf O Hf O O O Hf O Hf Hf O Hf O O Hf O O O O Hf Hf Hf O Hf O O O O O Hf O Hf O O O O Tc O Tc O O O Be O O Tc O O Tc O O O O Be O Tc O O O Tc O O O O O O", "tags": "1101001110111000010010110100001001100010000000110111110001011111001110111111111111212121212221121122212222212222121221221212122121211121211112221111111111111111111111111111111", "positions_angstrom": [[9.773, 5.455, 12.386], [5.794, 7.564, 9.43], [6.332, 1.3, 5.107], [2.135, 2.44, 14.009], [5.314, 8.679, 8.315], [4.929, 1.329, 5.961], [3.206, 1.285, 12.075], [8.505, 3.828, 10.416], [2.383, 8.351, 12.476], [9.841, 3.925, 6.835], [9.317, 4.188, 13.262], [9.08, 0.496, 12.218], [1.215, 2.978, 11.41], [1.359, 10.039, 5.354], [8.41, 9.022, 7.302], [3.289, 8.158, 5.534], [5.456, 6.79, 6.331], [9.234, 5.224, 10.872], [3.045, 9.826, 7.547], [9.927, 9.384, 6.873], [4.565, 6.637, 9.916], [8.284, 3.799, 7.296], [1.764, 1.012, 9.839], [0.012, 0.689, 11.484], [10.483, 0.13, 5.999], [9.771, 8.292, 12.631], [7.74, 1.018, 5.882], [6.879, 6.454, 7.025], [4.402, 2.863, 6.041], [0.426, 1.409, 6.869], [3.039, 6.892, 12.289], [3.821, 6.833, 6.314], [3.861, 0.31, 5.271], [6.971, 3.567, 14.224], [8.48, 1.683, 13.133], [8.003, 7.577, 6.697], [0.567, 2.962, 7.261], [3.082, 6.84, 7.792], [0.438, 1.993, 10.302], [7.867, 2.301, 6.868], [8.279, 9.181, 8.894], [9.19, 0.723, 5.128], [6.716, 6.516, 8.644], [3.444, 5.372, 5.687], [4.472, 10.071, 8.32], [1.948, 3.514, 6.686], [7.367, 3.593, 11.582], [4.245, 0.112, 9.832], [2.856, 9.693, 5.917], [9.273, 6.826, 13.13], [9.359, 2.481, 10.542], [3.502, 5.819, 8.988], [6.613, 8.241, 10.646], [8.002, 3.234, 13.064], [8.104, 3.951, 8.888], [0.556, 2.949, 8.879], [3.469, 4.04, 6.637], [0.866, 8.29, 12.92], [7.447, 10.14, 6.664], [5.786, 2.249, 19.802], [2.403, 2.717, 12.387], [3.084, 9.147, 13.799], [2.369, 5.506, 11.737], [0.881, 5.536, 12.296], [3.98, 4.497, 8.142], [5.157, 0.792, 7.495], [2.413, 5.407, 10.124], [7.91, 10.491, 11.177], [2.892, 0.296, 10.686], [7.414, 4.981, 6.6], [8.022, 9.053, 10.455], [9.326, 8.298, 11.068], [9.35, 6.577, 21.31], [7.049, 9.462, 17.899], [9.186, 1.126, 21.314], [11.138, 5.44, 21.479], [11.061, 0.132, 21.43], [3.907, 1.776, 18.198], [7.444, 7.576, 21.683], [10.942, 2.655, 21.785], [6.076, 4.658, 20.698], [9.386, 2.454, 19.82], [3.982, 9.51, 25.42], [3.729, 5.454, 20.963], [3.98, 2.826, 23.894], [4.221, 3.682, 19.959], [7.48, 8.075, 23.9], [10.905, 9.212, 19.965], [5.73, 6.671, 23.414], [7.587, 2.549, 21.716], [10.982, 9.506, 25.425], [9.23, 9.193, 23.607], [3.98, 1.45, 25.367], [8.909, 4.905, 20.364], [2.618, 3.378, 16.556], [5.732, 0.16, 24.992], [3.729, 0.644, 14.385], [10.838, 3.943, 20.133], [3.981, 6.7, 25.37], [2.231, 9.193, 23.604], [2.234, 6.672, 23.413], [10.927, 7.945, 21.72], [2.23, 3.943, 23.602], [7.481, 2.826, 23.895], [9.232, 0.159, 24.993], [3.978, 4.258, 25.421], [9.229, 6.673, 23.414], [2.69, 6.888, 16.793], [5.73, 1.422, 23.411], [9.231, 5.41, 24.993], [2.233, 1.421, 23.409], [10.981, 2.826, 23.894], [2.421, 8.471, 20.14], [7.482, 4.254, 25.424], [1.719, 0.431, 19.172], [5.73, 5.41, 24.995], [9.232, 1.422, 23.41], [7.447, 9.034, 19.948], [2.232, 5.409, 24.992], [10.981, 6.696, 25.367], [2.158, 1.432, 21.269], [5.731, 3.944, 23.606], [4.077, 7.858, 21.791], [10.981, 8.076, 23.898], [9.148, 10.262, 19.746], [5.734, 9.196, 23.603], [10.981, 1.446, 25.363], [2.231, 3.088, 19.955], [3.982, 8.076, 23.897], [5.599, 0.914, 21.322], [2.232, 0.16, 24.99], [10.556, 6.249, 16.654], [5.585, 6.473, 21.294], [2.516, 0.496, 16.087], [7.48, 9.504, 25.429], [7.448, 10.472, 21.489], [10.982, 4.256, 25.422], [4.022, 2.562, 21.761], [7.523, 3.462, 19.788], [5.226, 10.554, 15.776], [2.233, 6.776, 21.222], [7.482, 1.444, 25.362], [9.232, 3.944, 23.604], [7.478, 6.695, 25.37], [5.487, 9.592, 20.29], [3.014, 3.908, 15.023], [9.225, 9.682, 13.257], [2.938, 0.423, 17.822], [5.527, 7.052, 16.712], [11.885, 6.023, 19.182], [10.55, 3.84, 18.039], [5.583, 3.561, 14.581], [9.275, 7.797, 19.754], [4.546, 2.424, 14.484], [11.735, 6.925, 17.619], [1.962, 5.167, 14.734], [10.285, 1.09, 17.365], [9.539, 2.592, 17.253], [3.647, 0.093, 21.36], [11.303, 8.61, 17.929], [4.482, 4.885, 18.362], [7.297, 4.975, 18.155], [3.902, 9.15, 20.73], [3.172, 4.188, 12.44], [6.837, 9.91, 16.188], [2.572, 9.306, 11.218], [7.2, 8.615, 15.213], [4.594, 4.706, 15.158], [5.896, 6.021, 17.97], [7.951, 0.598, 15.827], [9.553, 3.0, 15.647], [3.831, 9.528, 18.058], [7.86, 2.564, 17.826], [4.448, 9.576, 13.355], [6.154, 7.193, 19.474]]}, "run_times": ["melt and quench of 2 cells with the learned potential PET-MAD, 64 runs (175 atoms): 2,237 to 7,540 s each on 4 vCPUs (AMD EPYC, Intel Xeon).", "r²SCAN relaxation, 126 runs (175 atoms): 213 to 1,659 s each on 16 vCPUs (AMD EPYC, Intel Xeon).", "HSE06 single point, 3 runs (175 atoms): 982 to 1,616 s each on 16 vCPUs (AMD EPYC, Intel Xeon)."]}